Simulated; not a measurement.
{"formula": "Ca2BiMnO6", "space_group": "P2_1/m", "property": "electric field gradients and quadrupole couplings", "method": {"name": "r²SCAN+U (U = 1.7 eV on Mn)", "program": "dft", "known_error": "In our tests on 74 crystals, none a known magnet or with a U, 83 quadrupole couplings lay typically 10% from the measured ones, but small ones can be far off, and in four salts with nearly degenerate d orbitals Fe's Mössbauer splittings were mostly 1.6 to 3 times too large."}, "notes": ["The gradients are for atoms at rest. Vzz is the tensor's principal value of largest size. A coupling is the size of eQVzz/h, for the isotope's tabulated quadrupole moment Q (Stone, IAEA, INDC(NDS)-0833, 2021, and for Bi arXiv:2503.19488). A site's number counts its element's sites in the structure's order. The gradients are calculated with harder PAW data than usual, which can change the gradients at elements other than Bi by about a tenth.", "Spin–orbit coupling is left out, which can move the gradients at and beside Bi. In our tests it moved some heavy elements' by next to nothing, and Bi's in Bi₂Se₃ by over half.", "The gradients are those of the magnetic state, whose order, uneven filling of the orbitals or slight distortion can give a site a gradient or an asymmetry that the structure's symmetry forbids. Where it makes a site's atoms differ, the largest is given. An NQR line leaves out the hyperfine field of that order, which would split it.", "The remaining notes are on the crystal's structure and ground state.", "In our tests on oxides, the gap in r²SCAN with a U missed measured ones by 0.5 eV on average, and was about as often too wide as too narrow.", "r²SCAN+U can choose the wrong magnetic order, or give one to a crystal that really has none."], "caution": "The crystal's structure or ground state is in some doubt; see the notes after the results.", "values": {"sites": {"Ca1": {"Vzz_1e21_V_per_m2": -3.98, "asymmetry": 0.34, "isotope": "43Ca", "quadrupole_coupling_size_MHz": 3.93, "highest_NQR_line_MHz": 0.832}, "Ca2": {"Vzz_1e21_V_per_m2": -2.36, "asymmetry": 0.55, "isotope": "43Ca", "quadrupole_coupling_size_MHz": 2.32, "highest_NQR_line_MHz": 0.482}, "Bi": {"Vzz_1e21_V_per_m2": -22.3, "asymmetry": 0.45, "Vzz_axis": "towards a neighbouring O", "isotope": "209Bi", "quadrupole_coupling_size_MHz": 227, "highest_NQR_line_MHz": 37.3}, "Mn": {"Vzz_1e21_V_per_m2": -2.48, "asymmetry": 0.57, "isotope": "55Mn", "quadrupole_coupling_size_MHz": 19.8, "highest_NQR_line_MHz": 5.63}, "O1": {"Vzz_1e21_V_per_m2": 9.32, "asymmetry": 0.45, "isotope": "17O", "quadrupole_coupling_size_MHz": 5.77, "highest_NQR_line_MHz": 1.67}, "O2": {"Vzz_1e21_V_per_m2": 9.28, "asymmetry": 0.31, "isotope": "17O", "quadrupole_coupling_size_MHz": 5.74, "highest_NQR_line_MHz": 1.69}, "O3": {"Vzz_1e21_V_per_m2": 12.5, "asymmetry": 0.1, "isotope": "17O", "quadrupole_coupling_size_MHz": 7.77, "highest_NQR_line_MHz": 2.33}, "O4": {"Vzz_1e21_V_per_m2": 10.3, "asymmetry": 0.24, "isotope": "17O", "quadrupole_coupling_size_MHz": 6.4, "highest_NQR_line_MHz": 1.9}}}, "structure": {"cell": {"a": 5.609, "b": 7.827, "c": 5.704, "beta": 93.8}, "sites": [["Ca", "2e", 0.0136, 0.25, 0.5383], ["Ca", "2e", 0.5236, 0.25, 0.0679], ["Bi", "2a", 0, 0, 0], ["Mn", "2d", 0.5, 0, 0.5], ["O", "2e", 0.1203, 0.25, 0.9464], ["O", "2e", 0.4133, 0.25, 0.4583], ["O", "4f", 0.1843, 0.5566, 0.709], ["O", "4f", 0.3179, 0.5523, 0.2074]], "relaxed_in": "r²SCAN+U (U = 1.7 eV on Mn)", "starting_structure": "a calculated one from the Open Quantum Materials Database"}, "ground_state": {"method": "r²SCAN+U", "program": "dft", "energy_above_hull_meV_per_atom": 87, "magnetic_order": "antiferromagnetic"}, "notes_on_the_results": {"notes": ["By Löwdin's projections, Bi's p orbital along the axis of Vzz holds 0.58 electrons, and the two across it 0.57 each on average. These counts move charge from anions to cations, so they compare only between sites with like neighbours, and to about 0.03 electron. In our tests an imbalance of under 0.2 electron followed the gradient poorly.", "The remaining notes are on the crystal's structure and ground state.", "Another structure of this formula, one from OQMD in space group Cmc2_1, lies 42 meV per atom below the crystal.", "The electrons with a U may settle in several states, and this is the lowest that a search found in this cell.", "The ground state's band edges weren't searched for again with spin–orbit coupling, so its gap with that may be too wide."]}, "run_times": {"this_property": ["r²SCAN+U single point with electric field gradients (40 atoms, 84 k-points, spin-polarised, 800 eV cutoff): 1.9 min on 16 vCPUs (AMD EPYC).", "r²SCAN+U single point (40 atoms, 84 k-points, spin-polarised): 61 s on 16 vCPUs (AMD EPYC).", "Together these used 46 vCPU-minutes."]}}